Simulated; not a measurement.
{"formula": "La4In2S", "space_group": "C2/m", "property": "plasma frequency and Fermi velocity", "method": {"name": "r²SCAN", "program": "The DFT code and BoltzTraP2 26.3.1", "known_error": "In our tests on 28 metals, its plasma frequencies missed the measured ones by 13% in the median and were mostly too high, most of all in the magnets Fe and FeSn, at 1.7 and 2.6 times the measured."}, "notes": ["BoltzTraP2 interpolated the bands from 392 irreducible k-points. The sums over the Fermi surface are at 300 K, without spin–orbit coupling. The plasma frequency is Drude's, unscreened. All electrons are taken to have one mean free path λ, which isn't calculated. Correlations that make electrons heavier are left out.", "These are the figures of the magnetic order that is given, and can change much with that order.", "The remaining notes are on the crystal's structure and ground state.", "r²SCAN can give a metal moments that are too large, or that the real one lacks, and can choose the wrong order."], "structure": {"cell": {"a": 13.258, "b": 4.439, "c": 9.289, "beta": 124.08}, "sites": [["La", "4i", 0.093, 0, 0.3708], ["La", "4i", 0.334, 0, 0.9198], ["In", "4i", 0.3812, 0, 0.3286], ["S", "2a", 0, 0, 0]], "relaxed_in": "r²SCAN", "starting_structure": "a calculated one from the Alexandria database"}, "values": {"plasma_frequency_eV": 1.91, "rms_fermi_velocity_1e5_m_per_s": 2.33, "resistivity_times_mean_free_path_1e-16_ohm_m2": 33.3, "lowest_plasma_frequency_eV": 1.15, "highest_plasma_frequency_eV": 2.76, "resistivity_times_mean_free_path_along_best_axis_1e-16_ohm_m2": 16.8, "resistivity_times_mean_free_path_along_worst_axis_1e-16_ohm_m2": 78.5}, "ground_state": {"method": "r²SCAN", "program": "dft", "energy_above_hull_meV_per_atom": 55, "magnetic_order": "antiferromagnetic"}, "notes_on_the_results": {"notes": ["The plasma frequency is 2.76 eV along b, 1.44 at 3° from the normal to the bc plane and 1.15 at 3° from c, with a root mean square of 1.91. On their own k-mesh, these sums have 0.84 states per eV and atom at the Fermi level.", "The resistivity times λ is 16.8 × 10⁻¹⁶ Ω m² along b, 55.7 normal to the bc plane and 78.5 along c, with a harmonic mean of 33.3."]}, "run_times": {"this_property": ["r²SCAN single point with band energies, 5 runs (14 atoms, 288 k-points, spin-polarised): from 67 s (bands at 60 k-points) to 2.2 min (bands at 392 k-points) on 16 vCPUs (AMD EPYC), summing to 8.9 min.", "BoltzTraP2, band interpolation and Boltzmann transport, 3 runs (14 atoms, 20 bands): from 4 s (60 irreducible k-points) to 5 s (392 irreducible k-points) on 4 vCPUs (Intel Xeon), summing to 13 s.", "Together these used 2.4 vCPU-hours."]}}